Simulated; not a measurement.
{"formula": "Na2Mn(CO3)(PO4)", "space_group": "P2_1/m", "property": "band gap", "method": {"name": "HSE06, without phonons or spin–orbit coupling", "program": "dft", "known_error": "In our tests on 44 magnetic insulators of 3d metals, HSE06 missed the measured gap, mostly an edge of absorption, by 0.7 eV on average, and was usually too wide."}, "notes": ["The least direct gap is taken within one spin.", "Coordinates of k are in the reciprocal axes of the conventional cell.", "The remaining notes are on the crystal's structure and ground state.", "r²SCAN+U can choose the wrong magnetic order, or give one to a crystal that really has none."], "caution": "The crystal's structure or ground state is in some doubt; see the notes after the results.", "structure": {"cell": {"a": 5.185, "b": 6.462, "c": 8.968, "beta": 90.37}, "sites": [["Na", "4f", 0.2257, 0.0057, 0.2679], ["Mn", "2e", 0.2292, 0.25, 0.857], ["C", "2e", 0.2892, 0.25, 0.5793], ["P", "2e", 0.6999, 0.25, 0.072], ["O", "2e", 0.0753, 0.25, 0.66], ["O", "2e", 0.2774, 0.25, 0.441], ["O", "2e", 0.3985, 0.25, 0.0499], ["O", "2e", 0.4946, 0.25, 0.6592], ["O", "2e", 0.8283, 0.25, 0.9192], ["O", "4f", 0.2246, 0.5582, 0.8367]], "relaxed_in": "r²SCAN+U (U = 1.7 eV on Mn)", "starting_structure": "a calculated one from the Materials Project"}, "values": {"band_gap_eV": 2.34, "gap_type": "indirect", "valence_top_at": "zone-boundary point k = (0, 0.5, 0.5)", "conduction_bottom_at": "Γ", "least_direct_gap_eV": 2.68, "least_direct_gap_at": "zone-boundary point k = (0, 0, 0.5)", "sizes_of_the_largest_moments_within_atomic_spheres_μB": {"Mn": 3.41}}, "ground_state": {"method": "r²SCAN+U", "program": "dft", "energy_above_hull_meV_per_atom": 0, "band_gap_eV": 1.0, "magnetic_order": "ferromagnetic", "kind_of_order_is_decided_in_this_method": false}, "notes_on_the_results": {"notes": ["Both edges belong to the majority spin.", "The remaining notes are on the crystal's structure and ground state.", "The magnetic order is undecided, since the lowest states are too close to rank with confidence."]}, "run_times": {"this_property": ["HSE06 single point with band energies (24 atoms, 24 k-points, bands at 5 k-points, spin-polarised): 29 s on 16 vCPUs (AMD EPYC)."]}}